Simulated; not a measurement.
{"formula": "CaHCl3", "space_group": "P2_1/c", "property": "refractive index and optical absorption", "method": {"name": "r²SCAN+rVV10 by independent particles, moved to HSE06's gap, without excitons, local fields, phonons or spin–orbit coupling", "program": "dft", "known_error": "In our tests on 54 crystals with direct gaps over 1.2 eV, it missed the refractive index measured below the gap by 3% on average, while Abbe numbers were about a quarter too high, and absorption near the edge was often only half the measured."}, "notes": ["The onsets rest on HSE06's gap, which is too narrow in such halides, and leave out excitons, which lower a real edge and so take back part of that error. In our tests on five, that gap lay from 1.5 eV under the measured edge of absorption to 0.3 above it.", "Coordinates of k are in the reciprocal axes of the conventional cell.", "The remaining notes are on the crystal's structure and ground state.", "The gap of a halide in r²SCAN+rVV10 is typically 25 to 35% too narrow, by our tests."], "caution": "The crystal's structure or ground state is in some doubt; see the notes after the results.", "structure": {"cell": {"a": 6.486, "b": 7.093, "c": 10.36, "beta": 117.97}, "sites": [["Ca", "4e", 0.1515, 0.1355, 0.2099], ["H", "4e", 0.3085, 0.5524, 0.0855], ["Cl", "4e", 0.122, 0.1659, 0.9341], ["Cl", "4e", 0.2486, 0.6446, 0.9256], ["Cl", "4e", 0.3974, 0.0107, 0.7377]], "relaxed_in": "r²SCAN+rVV10", "starting_structure": "a calculated one from the Alexandria database"}, "values": {"refractive_index_at_long_wavelengths": 1.74, "electronic_permittivity": 3.04, "refractive_index_at_589_nm": 1.77, "refractive_index_at_589_nm_by_polarisation": {"at 10° from a": 1.69, "along b": 1.73, "at 18° from c": 1.88}, "birefringence_at_long_wavelengths": 0.175, "birefringence_at_589_nm": 0.186, "abbe_number": 46, "onset_of_direct_absorption_at_1_per_μm_eV": 7.25, "onset_above_band_gap_eV": 0.06, "onset_of_direct_absorption_at_10_per_μm_eV": 7.42, "direct_absorption_at_589_nm_per_μm": 0, "efficiency_of_an_ideal_solar_cell_0.5_μm_thick_by_direct_absorption_percent": 0.0}, "ground_state": {"method": "r²SCAN+rVV10", "program": "dft", "energy_above_hull_meV_per_atom": 37, "magnetic_order": "none"}, "notes_on_the_results": {"notes": ["Every transition is moved up by 0.96 eV, which makes the least direct gap 7.20 eV, as in HSE06. That is also its band gap, to within 0.02 eV.", "The transition across r²SCAN+rVV10's least direct gap, at a point near k = (0.23, 0, −0.23), is weak: its Kane energy 2|p|²/m is 0.02 eV, as a mean over polarisations. The first transition at that point whose mean Kane energy is 1 eV or more lies 0.43 eV higher.", "The polarisations' onsets lie close together: their spread, from where one reaches 1 per μm to where all do, is 0.06 eV.", "Up to 14 eV, the mean ε₂, smoothed by 0.1 eV, has a peak of 5.8 at 8.5 eV.", "The remaining notes are on the crystal's structure and ground state.", "The crystal's relaxation moved far from the starting structure.", "The crystal's strongest bonds, judged by their lengths, formed layers before its relaxation, and now form a three-dimensional network."]}, "run_times": {"this_property": ["HSE06 single point with band energies (20 atoms, 12 k-points, bands at 10 k-points): 19 s on 16 vCPUs (Intel Xeon).", "r²SCAN+rVV10 single point with independent-particle optics (20 atoms, 40 k-points, 170 bands, k·p interpolation between the k-points): 3.5 min on 4 vCPUs (Intel Xeon).", "r²SCAN+rVV10 single point with independent-particle optics (20 atoms, 40 k-points, 1 k-point for the optics, 72 empty bands): 21 s on 16 vCPUs (Intel Xeon).", "Together these used 25 vCPU-minutes."]}}